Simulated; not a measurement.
{"formula": "C30H16Cl2CuN4O4", "space_group": "P-1", "property": "Bader charges", "method": {"name": "r²SCAN+rVV10, with Bader's analysis of the density", "program": "our DFT code", "known_error": "In our tests on over 100 crystals, our DFT code's and VASP's mean charges of an element differed by 0.01 e in the median, and by about 0.3 e at most, in perchlorates, where our DFT code's match a calculation with all the electrons."}, "notes": ["Sites are numbered by element in the order of the structure's list, and are given only where an element's atoms differ by 0.05 e or more.", "A Bader charge is not an oxidation state: in a salt it's usually smaller, and in an alloy it also counts how the atoms share the space.", "Our own script averages the atoms' charges, and gives any maximum of the density on a bond between two like atoms of a non-metal or metalloid to those atoms.", "The remaining notes are on the crystal's structure and ground state.", "r²SCAN binds monovalent Cu in halides too weakly against divalent Cu and the metal, by 0.3 to 0.5 eV for each Cu atom in our tests against measurement. So it makes the real CuCl, CuBr and CuI unstable, and halides with less Cu too stable.", "Without a U, the gap in r²SCAN+rVV10 of a compound with moments on an open d shell can be several times too narrow.", "r²SCAN+rVV10 can choose the wrong magnetic order, or give one to a crystal that really has none."], "caution": "The crystal's structure or ground state is in some doubt; see the notes after the results.", "structure": {"cell": {"a": 7.595, "b": 8.693, "c": 9.386, "alpha": 89.76, "beta": 105.27, "gamma": 97.3}, "sites": [["N", "2i", 0.1123, 0.0574, 0.8277], ["N", "2i", 0.2933, 0.2577, 0.7384], ["H", "2i", 0.0462, 0.4004, 0.4335], ["H", "2i", 0.0601, 0.2259, 0.231], ["H", "2i", 0.1548, 0.6851, 0.4006], ["H", "2i", 0.2523, 0.6509, 0.0267], ["H", "2i", 0.3236, 0.9493, 0.4307], ["H", "2i", 0.4235, 0.2385, 0.2802], ["H", "2i", 0.4511, 0.8416, 0.9194], ["H", "2i", 0.5146, 0.4886, 0.6227], ["Cu", "1a", 0, 0, 0], ["C", "2i", 0.0243, 0.8107, 0.6955], ["C", "2i", 0.0341, 0.7137, 0.582], ["C", "2i", 0.1244, 0.959, 0.7154], ["C", "2i", 0.1447, 0.7617, 0.4883], ["C", "2i", 0.1756, 0.3271, 0.9313], ["C", "2i", 0.1913, 0.1981, 0.8311], ["C", "2i", 0.232, 0.0096, 0.6177], ["C", "2i", 0.2421, 0.9093, 0.5056], ["C", "2i", 0.2742, 0.4639, 0.8848], ["C", "2i", 0.3098, 0.6158, 0.9398], ["C", "2i", 0.3251, 0.1688, 0.626], ["C", "2i", 0.3475, 0.4192, 0.7708], ["C", "2i", 0.4205, 0.722, 0.8791], ["C", "2i", 0.4572, 0.5233, 0.7093], ["C", "2i", 0.4918, 0.6762, 0.7659], ["O", "2i", 0.0933, 0.3092, 0.0265], ["O", "2i", 0.4148, 0.2249, 0.5442], ["Cl", "2i", 0.2762, 0.9463, 0.1366]], "relaxed_in": "r²SCAN+rVV10", "starting_structure": "a measured one from the Crystallography Open Database"}, "values": {"mean_charges_e": {"N": -1.32, "H": 0.1, "Cu": 1.07, "C": 0.29, "O": -1.19, "Cl": -0.64}, "charges_of_unlike_sites_e": {"H1": 0.05, "H2": 0.13, "H3": 0.06, "H4": 0.12, "H5": 0.14, "H6": 0.12, "H7": 0.1, "H8": 0.11, "C1": 0.0, "C2": -0.03, "C3": 0.42, "C4": -0.02, "C5": 1.06, "C6": 1.17, "C7": -0.02, "C8": 0.01, "C9": -0.02, "C10": -0.01, "C11": 1.47, "C12": 0.28, "C13": -0.02, "C14": 0.03, "C15": -0.02}, "mean_basin_volumes_Å3": {"N": 11.8, "H": 6.2, "Cu": 11.0, "C": 9.4, "O": 17.8, "Cl": 31.9}}, "ground_state": {"method": "r²SCAN+rVV10", "program": "our DFT code", "energy_above_hull_meV_per_atom": 259, "magnetic_order": "ferromagnetic", "kind_of_order_is_decided_in_this_method": false}, "notes_on_the_results": {"notes": ["The basins leave out 3% of the cell, where the density is under 0.001 electrons per bohr³.", "The remaining notes are on the crystal's structure and ground state.", "Its volume ends 5% smaller than in the measured structure from which it began. The calculation leaves out thermal and zero-point expansion.", "The magnetic order is undecided, since the lowest states are too close to rank with confidence. The spins lie 7.6 Å or more apart and hardly couple, so they would be paramagnetic at all but the lowest temperatures."]}, "run_times": {"this_property": ["Our DFT code, r²SCAN+rVV10 single point with Bader charges (57 atoms, 80 k-points, spin-polarised): 77 s on 16 vCPUs (AMD EPYC)."]}}